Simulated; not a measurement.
{"formula": "SrIr3Ge7", "space_group": "R-3c", "property": "Bader charges", "method": {"name": "r²SCAN, with Bader's analysis of the density", "program": "our DFT code", "known_error": "In our tests on over 100 crystals, our DFT code's and VASP's mean charges of an element differed by 0.01 e in the median, and by about 0.3 e at most, in perchlorates, where our DFT code's match a calculation with all the electrons."}, "notes": ["Sites are numbered by element in the order of the structure's list, and are given only where an element's atoms differ by 0.05 e or more.", "A Bader charge is not an oxidation state: in a salt it's usually smaller, and in an alloy it also counts how the atoms share the space.", "Our own script averages the atoms' charges, and gives any maximum of the density on a bond between two like atoms of a non-metal or metalloid to those atoms.", "Electrons between the atoms, as in an electride, count as an atom's unless the density has a maximum there.", "The values leave out spin–orbit coupling."], "values": {"mean_charges_e": {"Sr": 1.38, "Ir": -0.97, "Ge": 0.22}, "charges_of_unlike_sites_e": {"Ge1": 0.36, "Ge2": 0.19}, "mean_basin_volumes_Å3": {"Sr": 16.0, "Ir": 21.1, "Ge": 15.8}}, "structure": {"cell": {"a": 7.937, "c": 20.9}, "sites": [["Sr", "6b", 0, 0, 0], ["Ir", "18e", 0.3166, 0, 0.25], ["Ge", "6a", 0, 0, 0.25], ["Ge", "36f", 0.0141, 0.2077, 0.1364]], "relaxed_in": "r²SCAN", "starting_structure": "a calculated one from the Alexandria database"}, "ground_state": {"method": "r²SCAN", "program": "our DFT code", "energy_above_hull_meV_per_atom": 5, "magnetic_order": "none"}, "run_times": {"this_property": ["Our DFT code, r²SCAN single point with Bader charges (22 atoms, 320 k-points): 29 s on 16 vCPUs (Intel Xeon)."]}}